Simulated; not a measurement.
{"material": "Li on AlGaN₂(10-10)", "family": "contacts to nitride semiconductors", "design": {"semiconductor": "AlGaN2", "face": "(10-10)", "contact": "Li"}, "name": "Li on AlGaN₂(10-10)", "semiconductor": "AlGaN2", "semiconductor_face": "(10-10)", "contact": "Li", "contact_structure": "bcc", "contact_space_group": "Im-3m", "spin": "none, so any magnetic order is left out", "terminating_element": null, "segregated_element": null, "method": "Periodic cells of alternating semiconductor and contact, each with two interfaces and its own orientation of the contact, which takes the strain. The learned potential PET-MAD chose each cell's endings and arrangement. Our DFT code then relaxed all but the semiconductor's middle in r²SCAN (PAW, 480 eV). A barrier joins r²SCAN's Fermi level to the bulk's HSE06 band edges through the electrostatic potential in that middle, with spin–orbit coupling in the valence edge. It is the named face's, and the interface energy is the mean of that face's and the opposite one's. The interface energy is against the bulk semiconductor and the strained contact, whose strain energy is the learned potential's, at the chemical potentials given, which are in the middle of any range that is left free, and against the pure element for any added atoms. That with no reservoir has each cell at the potentials that favour it least, of those that the two crystals allow with the difference between the two mixed elements held as given. A relaxation has settled once its forces are under 0.12 eV/Å and the next step promises under 0.03 eV, or once they are under 0.35 eV/Å and two steps have gained under 0.03 eV.", "check_against_measurements": {"summary": "This method failed its comparison with measurements on such contacts. Against published electron barriers of 13 contacts on GaN and AlN, it was 1.16 eV off (root mean square), though studies of n-type and p-type layers differ by more than that among themselves. Within one study, the difference between two contacts was 1.00 eV off, which is worse than the 0.42 eV of predicting none. AlGaN₂, BN, most compounds and interface energies are unchecked. That comparison came before the search was made to favour stoichiometric faces, and a rerun of most of its cases was still worse than predicting none. The calculated gaps of GaN and AlN are 3.15 and 5.61 eV, against a measured 3.43 (Liu et al., MRS Proceedings) and 6.02 (Physical Review B 82, 075208, 2010). So these values are this method's, and aren't known to be a real contact's.", "properties": {}}, "notes": ["this face is nonpolar, but the ordered crystal's two sides differ, so the barrier is one side's, and is rough, as the potential's slope in the semiconductor's middle is followed in a straight line to the face", "every interface is clean and at 0 K; the search lets the outer 3 to 4 Å of each crystal mix, which for a reactive metal can take up most or all of the contact, as that may be only 11 Å thick", "the search is short and can miss the lowest arrangement, and the barriers have no image lowering or band bending", "the k-mesh is shifted to leave out the zone's centre, so states at a band's very edge aren't sampled; a negative barrier means that the Fermi level lies in the band, and its size is rough", "VASP supplied the band edges' small steps from the k-mesh to the true extrema, and the spin–orbit shift", "the two mixed elements' chemical potentials differ as the energies of formation of AlN and GaN do, or as nearly as the contact allows", "in choosing the cells, any more or less N than a stoichiometric face has was priced at whichever end of the semiconductor's range of chemical potentials favours it least", "AlGaN₂ is an ordered crystal, which stands for the alloy with equal parts"], "caution": "Some of these results are doubtful; see the notes after them.", "electron_barrier_eV": 1.89, "hole_barrier_eV": 2.29, "hse06_band_gap_eV": 4.18, "interface_energy_J_per_m2": 0.25, "interface_energy_with_no_reservoir_J_per_m2": 0.31, "values_are": "means over the cells", "cells_without_a_result": 0, "barrier_standard_error_eV": 0.14, "barrier_standard_error_is": "from the 0.27 eV by which such a contact's cells usually scatter", "chemical_potentials_against_the_elements_eV": {"Al": -2.6, "Ga": -0.65, "N": -0.65, "Li": 0.0}, "cells": [{"contact_face": "(100)", "contact_strains_percent": [3.7, -4.0], "area_angstrom2": 48.1, "formula": "Al24Ga27Li34N51", "electron_barrier_eV": 2.08, "hole_barrier_eV": 2.1, "interface_energy_J_per_m2": 0.26, "rough_electron_barrier_at_the_opposite_face_eV": 1.67, "k_mesh": [6, 4, 1], "largest_force_eV_per_angstrom": 0.105, "relaxation_settled": true, "thickest_mixed_layer_angstrom": 4.9, "contact_atoms": 34, "contact_atoms_over_3.6_angstrom_from_the_semiconductors": 7, "structure_from_the_learned_potential": {"lattice_angstrom": [[0.0, 5.098, 0.0], [-9.436, 0.0, 0.0], [-4.897, -2.536, 35.195]], "species": ["Li", "Li", "Li", "Li", "Ga", "Li", "Li", "Li", "Ga", "Ga", "N", "N", "N", "Li", "Li", "N", "N", "N", "Al", "Al", "Al", "N", "N", "N", "Ga", "Ga", "Ga", "Al", "N", "Al", "N", "Al", "N", "Ga", "N", "Ga", "N", "Ga", "N", "Al", "N", "Al", "N", "Al", "N", "Ga", "N", "Ga", "N", "Ga", "N", "Al", "N", "Al", "N", "Al", "N", "Ga", "N", "Ga", "N", "Ga", "N", "Al", "N", "Al", "N", "Al", "N", "Ga", "N", "Ga", "N", "Ga", "N", "Al", "N", "Al", "N", "Al", "N", "Ga", "N", "Ga", "N", "Ga", "N", "Al", "Al", "Al", "N", "N", "N", "N", "N", "Ga", "Ga", "Ga", "N", "Al", "Al", "Li", "Al", "N", "N", "N", "Ga", "Ga", "N", "N", "N", "Li", "Li", "Li", "Li", "Li", "Li", "Li", "Li", "Ga", "Li", "Li", "Li", "Li", "Li", "Li", "Li", "Li", "Li", "Li", "Li", "Li", "Li", "Li", "Li", "Li"], "cartesian_positions_angstrom": [[-7.819, 2.505, -12.988], [-3.238, 3.025, -12.851], [-5.268, 0.95, -12.272], [-1.006, 0.887, -12.29], [-7.864, -0.015, -12.323], [-3.147, 5.008, -10.945], [-0.124, 4.338, -10.587], [-6.153, 4.354, -10.612], [-4.371, 2.51, -10.492], [-1.922, 2.502, -10.529], [-7.857, 0.204, -10.462], [-1.436, 0.681, -10.381], [-4.852, 0.688, -10.369], [-6.689, 1.643, -10.055], [-9.039, 1.643, -10.086], [-4.75, 3.252, -8.687], [-1.544, 3.248, -8.706], [-7.864, 3.046, -8.74], [-1.575, 5.162, -8.612], [-4.715, 5.164, -8.604], [-7.861, 4.921, -8.601], [-9.415, 0.551, -7.722], [-6.314, 0.554, -7.718], [-3.143, 0.621, -7.703], [-3.141, 2.589, -7.73], [-6.32, 2.533, -7.705], [-9.411, 2.53, -7.713], [-6.293, 0.005, -5.889], [-6.289, 3.208, -5.911], [-3.144, 0.021, -5.888], [-3.145, 3.224, -5.922], [-9.433, 0.004, -5.891], [-9.44, 3.205, -5.916], [-7.864, 2.55, -4.994], [-7.864, 0.584, -4.994], [-4.718, 2.55, -4.994], [-4.718, 0.584, -4.994], [-1.573, 2.55, -4.994], [-1.573, 0.584, -4.994], [-4.718, 0.012, -3.178], [-4.718, 3.217, -3.178], [-1.573, 0.012, -3.178], [-1.573, 3.217, -3.178], [-7.864, 0.012, -3.178], [-7.864, 3.217, -3.178], [-6.291, 2.55, -2.27], [-6.291, 0.584, -2.27], [-3.145, 2.55, -2.27], [-3.145, 0.584, -2.27], [-9.436, 2.55, -2.27], [-9.436, 0.584, -2.27], [-3.145, 0.012, -0.454], [-3.145, 3.217, -0.454], [-9.436, 0.012, -0.454], [-9.436, 3.217, -0.454], [-6.291, 0.012, -0.454], [-6.291, 3.217, -0.454], [-4.718, 2.55, 0.454], [-4.718, 0.584, 0.454], [-1.573, 2.55, 0.454], [-1.573, 0.584, 0.454], [-7.864, 2.55, 0.454], [-7.864, 0.584, 0.454], [-1.573, 0.012, 2.27], [-1.573, 3.217, 2.27], [-7.864, 0.012, 2.27], [-7.864, 3.217, 2.27], [-4.718, 0.012, 2.27], [-4.718, 3.217, 2.27], [-3.145, 2.55, 3.178], [-3.145, 0.584, 3.178], [-9.436, 2.55, 3.178], [-9.436, 0.584, 3.178], [-6.291, 2.55, 3.178], [-6.291, 0.584, 3.178], [-9.436, 0.012, 4.994], [-9.436, 3.217, 4.994], [-6.291, 0.012, 4.994], [-6.291, 3.217, 4.994], [-3.145, 0.012, 4.994], [-3.145, 3.217, 4.994], [-1.572, 2.55, 5.899], [-1.573, 0.586, 5.901], [-7.861, 2.552, 5.891], [-7.863, 0.59, 5.907], [-4.72, 2.552, 5.889], [-4.72, 0.59, 5.903], [-1.572, 5.108, 7.707], [-7.862, 5.118, 7.717], [-4.72, 5.116, 7.712], [-7.847, 3.223, 7.719], [-4.732, 3.222, 7.714], [-1.57, 3.209, 7.732], [-0.007, 0.589, 8.62], [-3.142, 0.583, 8.614], [-3.174, 2.554, 8.606], [-9.405, 2.56, 8.613], [-6.286, 2.552, 8.623], [-6.29, 0.589, 8.638], [-0.004, 5.042, 10.422], [-3.144, 5.024, 10.408], [-1.573, 2.038, 10.46], [-6.294, 5.116, 10.457], [-9.429, 3.176, 10.473], [-3.149, 3.162, 10.459], [-6.279, 3.216, 10.505], [-4.686, 2.473, 11.299], [-7.877, 2.493, 11.272], [-7.893, 0.584, 11.331], [-1.587, 0.404, 11.369], [-4.693, 0.564, 11.345], [-1.547, 3.626, 11.841], [-0.402, 1.008, 12.732], [-2.897, 1.044, 12.676], [-5.028, 4.666, 12.93], [-7.505, 0.301, 13.154], [-5.761, 2.212, 14.262], [-8.623, 3.198, 14.402], [-3.1, 3.351, 14.441], [-1.202, 1.762, 15.25], [-8.192, 0.953, 15.955], [-5.925, 4.289, 16.003], [-3.585, 0.849, 15.85], [-1.107, 4.347, 16.072], [-1.056, 1.497, 17.854], [-8.361, 3.398, 17.534], [-5.865, 1.634, 17.741], [-3.312, 3.222, 17.423], [-3.402, 0.535, 18.987], [-1.099, 3.878, 19.741], [-8.196, 0.698, 19.292], [-5.805, 4.1, 19.168], [-5.606, 1.028, 21.398], [-3.691, 2.889, 20.482], [-1.173, 1.324, 21.269], [-7.911, 3.078, 20.639]]}, "structure_relaxed_in_r2scan": {"lattice_angstrom": [[0.0, 5.098, 0.0], [-9.436, 0.0, 0.0], [-4.905, -2.558, 35.088]], "species": ["Li", "Li", "Li", "Li", "Ga", "Li", "Li", "Li", "Ga", "Ga", "N", "N", "N", "Li", "Li", "N", "N", "N", "Al", "Al", "Al", "N", "N", "N", "Ga", "Ga", "Ga", "Al", "N", "Al", "N", "Al", "N", "Ga", "N", "Ga", "N", "Ga", "N", "Al", "N", "Al", "N", "Al", "N", "Ga", "N", "Ga", "N", "Ga", "N", "Al", "N", "Al", "N", "Al", "N", "Ga", "N", "Ga", "N", "Ga", "N", "Al", "N", "Al", "N", "Al", "N", "Ga", "N", "Ga", "N", "Ga", "N", "Al", "N", "Al", "N", "Al", "N", "Ga", "N", "Ga", "N", "Ga", "N", "Al", "Al", "Al", "N", "N", "N", "N", "N", "Ga", "Ga", "Ga", "N", "Al", "Al", "Li", "Al", "N", "N", "N", "Ga", "Ga", "N", "N", "N", "Li", "Li", "Li", "Li", "Li", "Li", "Li", "Li", "Ga", "Li", "Li", "Li", "Li", "Li", "Li", "Li", "Li", "Li", "Li", "Li", "Li", "Li", "Li", "Li", "Li"], "cartesian_positions_angstrom": [[-7.798, 2.407, -13.016], [-3.271, 2.997, -12.746], [-5.27, 0.952, -12.242], [-1.025, 0.906, -12.291], [-7.872, -0.117, -12.344], [-3.15, 5.061, -10.979], [-0.141, 4.364, -10.62], [-6.144, 4.365, -10.629], [-4.39, 2.525, -10.474], [-1.895, 2.529, -10.546], [-7.858, 0.236, -10.485], [-1.449, 0.698, -10.372], [-4.847, 0.698, -10.348], [-6.687, 1.662, -10.072], [-9.049, 1.658, -10.11], [-4.744, 3.257, -8.659], [-1.548, 3.257, -8.696], [-7.86, 3.06, -8.727], [-1.578, 5.172, -8.62], [-4.716, 5.169, -8.602], [-7.863, 4.933, -8.626], [-9.413, 0.557, -7.72], [-6.318, 0.558, -7.711], [-3.143, 0.628, -7.693], [-3.136, 2.593, -7.735], [-6.316, 2.535, -7.707], [-9.415, 2.535, -7.724], [-6.295, 0.006, -5.896], [-6.29, 3.209, -5.901], [-3.144, 0.023, -5.894], [-3.144, 3.226, -5.914], [-9.433, 0.006, -5.902], [-9.439, 3.207, -5.911], [-7.864, 2.55, -4.994], [-7.864, 0.584, -4.994], [-4.718, 2.55, -4.994], [-4.718, 0.584, -4.994], [-1.573, 2.55, -4.994], [-1.573, 0.584, -4.994], [-4.718, 0.012, -3.178], [-4.718, 3.217, -3.178], [-1.573, 0.012, -3.178], [-1.573, 3.217, -3.178], [-7.864, 0.012, -3.178], [-7.864, 3.217, -3.178], [-6.291, 2.55, -2.27], [-6.291, 0.584, -2.27], [-3.145, 2.55, -2.27], [-3.145, 0.584, -2.27], [-9.436, 2.55, -2.27], [-9.436, 0.584, -2.27], [-3.145, 0.012, -0.454], [-3.145, 3.217, -0.454], [-9.436, 0.012, -0.454], [-9.436, 3.217, -0.454], [-6.291, 0.012, -0.454], [-6.291, 3.217, -0.454], [-4.718, 2.55, 0.454], [-4.718, 0.584, 0.454], [-1.573, 2.55, 0.454], [-1.573, 0.584, 0.454], [-7.864, 2.55, 0.454], [-7.864, 0.584, 0.454], [-1.573, 0.012, 2.27], [-1.573, 3.217, 2.27], [-7.864, 0.012, 2.27], [-7.864, 3.217, 2.27], [-4.718, 0.012, 2.27], [-4.718, 3.217, 2.27], [-3.145, 2.55, 3.178], [-3.145, 0.584, 3.178], [-9.436, 2.55, 3.178], [-9.436, 0.584, 3.178], [-6.291, 2.55, 3.178], [-6.291, 0.584, 3.178], [-9.436, 0.012, 4.994], [-9.436, 3.217, 4.994], [-6.291, 0.012, 4.994], [-6.291, 3.217, 4.994], [-3.145, 0.012, 4.994], [-3.145, 3.217, 4.994], [-1.571, 2.551, 5.911], [-1.572, 0.588, 5.893], [-7.86, 2.554, 5.903], [-7.862, 0.592, 5.901], [-4.721, 2.552, 5.897], [-4.719, 0.592, 5.895], [-1.57, 5.114, 7.708], [-7.858, 5.126, 7.721], [-4.718, 5.123, 7.712], [-7.84, 3.229, 7.721], [-4.731, 3.228, 7.708], [-1.565, 3.215, 7.735], [-0.004, 0.599, 8.614], [-3.14, 0.594, 8.599], [-3.18, 2.565, 8.624], [-9.396, 2.571, 8.63], [-6.277, 2.562, 8.647], [-6.285, 0.602, 8.626], [0.002, 5.067, 10.428], [-3.151, 5.047, 10.401], [-1.571, 2.068, 10.466], [-6.277, 5.142, 10.456], [-9.423, 3.2, 10.482], [-3.14, 3.187, 10.45], [-6.266, 3.237, 10.499], [-4.662, 2.528, 11.386], [-7.863, 2.517, 11.296], [-7.883, 0.607, 11.309], [-1.587, 0.434, 11.362], [-4.684, 0.594, 11.329], [-1.561, 3.659, 11.819], [-0.44, 1.033, 12.761], [-2.925, 1.034, 12.643], [-5.024, 4.691, 12.903], [-7.537, 0.152, 13.097], [-5.827, 2.23, 14.029], [-8.674, 3.148, 14.364], [-3.194, 3.288, 14.321], [-1.275, 1.905, 15.344], [-8.173, 0.963, 15.904], [-5.962, 4.199, 15.922], [-3.675, 0.825, 15.773], [-1.164, 4.488, 15.86], [-1.019, 1.41, 17.905], [-8.519, 3.407, 17.45], [-5.869, 1.627, 17.73], [-3.169, 3.135, 17.287], [-3.395, 0.411, 18.876], [-1.116, 3.862, 19.74], [-8.147, 0.627, 19.305], [-5.775, 4.042, 19.133], [-5.614, 1.006, 21.368], [-3.651, 2.747, 20.345], [-1.186, 1.303, 21.199], [-7.938, 3.025, 20.548]]}}, {"contact_face": "(211)", "contact_strains_percent": [4.5, 3.7], "area_angstrom2": 32.1, "formula": "Al17Ga19Li18N36", "electron_barrier_eV": 1.85, "hole_barrier_eV": 2.33, "interface_energy_J_per_m2": 0.3, "rough_electron_barrier_at_the_opposite_face_eV": 1.8, "k_mesh": [6, 6, 1], "largest_force_eV_per_angstrom": 0.094, "relaxation_settled": true, "thickest_mixed_layer_angstrom": 2.5, "contact_atoms": 18, "contact_atoms_over_3.6_angstrom_from_the_semiconductors": 4, "structure_from_the_learned_potential": {"lattice_angstrom": [[3.145, 5.098, 0.0], [-3.145, 5.098, 0.0], [0.677, 2.537, 34.889]], "species": ["Li", "Li", "Ga", "Li", "Li", "Li", "N", "N", "Al", "Li", "Ga", "Ga", "N", "N", "N", "N", "Al", "Al", "Ga", "N", "N", "Ga", "Al", "N", "Al", "N", "Ga", "N", "Ga", "N", "Al", "N", "Al", "N", "Ga", "N", "Ga", "N", "Al", "N", "Al", "N", "Ga", "N", "Ga", "N", "Al", "N", "Al", "N", "Ga", "N", "Ga", "N", "Al", "N", "Al", "N", "Ga", "N", "Ga", "N", "Al", "Al", "N", "N", "N", "Ga", "N", "Ga", "Al", "Al", "N", "N", "Li", "Ga", "N", "N", "Li", "Li", "Li", "Ga", "Li", "Li", "Li", "Li", "Li", "Li", "Li", "Li"], "cartesian_positions_angstrom": [[-1.596, 5.656, -14.899], [1.552, 5.585, -14.876], [0.002, 6.773, -13.264], [1.487, 3.579, -12.799], [-1.529, 3.616, -12.787], [-0.033, 1.212, -12.05], [-0.002, 8.018, -11.654], [-0.005, 3.162, -11.442], [0.006, 5.023, -11.113], [-0.003, 9.671, -10.646], [-1.563, 7.547, -10.473], [1.557, 7.554, -10.465], [-1.576, 5.641, -10.409], [1.578, 5.648, -10.402], [1.592, 3.204, -8.682], [-1.594, 3.206, -8.676], [-1.57, 5.111, -8.594], [1.571, 5.11, -8.593], [-0.0, 2.549, -7.743], [0.0, 0.586, -7.706], [-0.0, 5.673, -7.693], [-0.001, 7.634, -7.717], [0.0, 5.102, -5.882], [-0.0, 3.208, -5.925], [0.001, 0.012, -5.888], [-0.001, 8.311, -5.913], [-1.573, 2.55, -4.994], [1.573, 5.681, -4.994], [1.573, 2.55, -4.994], [-1.573, 5.681, -4.994], [1.573, 5.109, -3.178], [1.573, 3.217, -3.178], [-1.573, 5.109, -3.178], [-1.573, 3.217, -3.178], [0.0, 2.55, -2.27], [0.0, 0.584, -2.27], [0.0, 7.647, -2.27], [0.0, 5.681, -2.27], [0.0, 0.012, -0.454], [0.0, 8.314, -0.454], [0.0, 5.109, -0.454], [0.0, 3.217, -0.454], [1.573, 2.55, 0.454], [-1.573, 5.681, 0.454], [-1.573, 2.55, 0.454], [1.573, 5.681, 0.454], [-1.573, 5.109, 2.27], [-1.573, 3.217, 2.27], [1.573, 5.109, 2.27], [1.573, 3.217, 2.27], [0.0, 7.647, 3.178], [0.0, 5.681, 3.178], [0.0, 2.55, 3.178], [0.0, 0.584, 3.178], [0.0, 5.109, 4.994], [0.0, 3.217, 4.994], [0.0, 0.012, 4.994], [0.0, 8.314, 4.994], [-1.572, 2.548, 5.889], [1.572, 5.684, 5.912], [1.573, 2.553, 5.893], [-1.573, 5.685, 5.905], [-1.572, 5.105, 7.708], [1.573, 5.114, 7.725], [1.572, 3.22, 7.714], [-1.572, 3.211, 7.713], [-0.017, 5.682, 8.644], [0.003, 7.66, 8.615], [0.017, 0.585, 8.644], [-0.002, 2.562, 8.617], [0.007, 10.124, 10.427], [-0.004, 5.026, 10.429], [-0.046, 8.269, 10.46], [0.043, 3.17, 10.466], [-1.571, 7.167, 10.614], [1.568, 7.634, 11.215], [1.574, 5.663, 11.346], [-1.574, 5.486, 11.51], [1.58, 3.758, 11.979], [-0.054, 1.106, 12.688], [0.084, 6.175, 12.704], [-1.574, 4.313, 13.195], [0.04, 8.153, 14.806], [-0.02, 3.103, 14.808], [1.882, 5.442, 15.807], [-1.322, 5.547, 15.671], [1.103, 2.822, 17.391], [1.11, 8.028, 17.418], [0.394, 0.414, 19.108], [0.308, 5.434, 18.965]]}, "structure_relaxed_in_r2scan": {"lattice_angstrom": [[3.145, 5.098, 0.0], [-3.145, 5.098, 0.0], [0.599, 2.516, 34.932]], "species": ["Li", "Li", "Ga", "Li", "Li", "Li", "N", "N", "Al", "Li", "Ga", "Ga", "N", "N", "N", "N", "Al", "Al", "Ga", "N", "N", "Ga", "Al", "N", "Al", "N", "Ga", "N", "Ga", "N", "Al", "N", "Al", "N", "Ga", "N", "Ga", "N", "Al", "N", "Al", "N", "Ga", "N", "Ga", "N", "Al", "N", "Al", "N", "Ga", "N", "Ga", "N", "Al", "N", "Al", "N", "Ga", "N", "Ga", "N", "Al", "Al", "N", "N", "N", "Ga", "N", "Ga", "Al", "Al", "N", "N", "Li", "Ga", "N", "N", "Li", "Li", "Li", "Ga", "Li", "Li", "Li", "Li", "Li", "Li", "Li", "Li"], "cartesian_positions_angstrom": [[-1.536, 5.672, -14.938], [1.544, 5.625, -14.89], [-0.022, 6.771, -13.236], [1.512, 3.651, -12.807], [-1.55, 3.674, -12.811], [-0.013, 1.402, -12.339], [-0.005, 8.06, -11.659], [-0.006, 3.193, -11.461], [0.001, 5.047, -11.116], [-0.002, 9.781, -10.771], [-1.566, 7.571, -10.484], [1.558, 7.573, -10.484], [-1.557, 5.668, -10.388], [1.557, 5.67, -10.385], [1.587, 3.211, -8.673], [-1.59, 3.211, -8.672], [-1.573, 5.115, -8.599], [1.572, 5.115, -8.598], [-0.001, 2.551, -7.748], [-0.0, 0.589, -7.698], [-0.001, 5.676, -7.686], [-0.001, 7.637, -7.726], [-0.0, 5.102, -5.888], [-0.0, 3.207, -5.92], [-0.0, 0.011, -5.893], [-0.0, 8.311, -5.91], [-1.573, 2.55, -4.994], [1.573, 5.681, -4.994], [1.573, 2.55, -4.994], [-1.573, 5.681, -4.994], [1.573, 5.109, -3.178], [1.573, 3.217, -3.178], [-1.573, 5.109, -3.178], [-1.573, 3.217, -3.178], [0.0, 2.55, -2.27], [0.0, 0.584, -2.27], [0.0, 7.647, -2.27], [0.0, 5.681, -2.27], [0.0, 0.012, -0.454], [0.0, 8.314, -0.454], [0.0, 5.109, -0.454], [0.0, 3.217, -0.454], [1.573, 2.55, 0.454], [-1.573, 5.681, 0.454], [-1.573, 2.55, 0.454], [1.573, 5.681, 0.454], [-1.573, 5.109, 2.27], [-1.573, 3.217, 2.27], [1.573, 5.109, 2.27], [1.573, 3.217, 2.27], [0.0, 7.647, 3.178], [0.0, 5.681, 3.178], [0.0, 2.55, 3.178], [0.0, 0.584, 3.178], [0.0, 5.109, 4.994], [0.0, 3.217, 4.994], [0.0, 0.012, 4.994], [0.0, 8.314, 4.994], [-1.572, 2.548, 5.895], [1.573, 5.685, 5.907], [1.573, 2.552, 5.899], [-1.572, 5.687, 5.898], [-1.571, 5.106, 7.707], [1.574, 5.114, 7.726], [1.574, 3.22, 7.711], [-1.571, 3.21, 7.709], [-0.014, 5.683, 8.632], [0.004, 7.659, 8.625], [0.018, 0.586, 8.632], [-0.001, 2.561, 8.627], [0.011, 10.134, 10.429], [-0.0, 5.037, 10.43], [-0.038, 8.282, 10.452], [0.042, 3.182, 10.459], [-1.567, 7.203, 10.672], [1.571, 7.634, 11.217], [1.58, 5.669, 11.335], [-1.566, 5.501, 11.498], [1.575, 3.82, 12.076], [-0.053, 1.1, 12.714], [0.126, 6.164, 12.73], [-1.537, 4.3, 13.15], [0.006, 8.203, 14.758], [-0.067, 3.117, 14.824], [1.802, 5.492, 15.879], [-1.363, 5.604, 15.583], [1.082, 2.756, 17.407], [1.072, 8.107, 17.411], [0.381, 0.467, 19.219], [0.348, 5.46, 18.954]]}}, {"contact_face": "(110)", "contact_strains_percent": [5.9, 1.3], "area_angstrom2": 64.1, "formula": "Al36Ga39Li43N76", "electron_barrier_eV": 1.8, "hole_barrier_eV": 2.38, "interface_energy_J_per_m2": 0.25, "rough_electron_barrier_at_the_opposite_face_eV": 1.73, "k_mesh": [4, 4, 1], "largest_force_eV_per_angstrom": 0.055, "relaxation_settled": true, "thickest_mixed_layer_angstrom": 3.3, "contact_atoms": 43, "contact_atoms_over_3.6_angstrom_from_the_semiconductors": 17, "structure_from_the_learned_potential": {"lattice_angstrom": [[3.145, 5.098, 0.0], [-9.436, 5.098, 0.0], [3.04, 0.366, 37.76]], "species": ["Li", "Li", "Li", "Li", "Li", "Li", "Li", "Li", "Ga", "Ga", "Li", "N", "N", "N", "Ga", "N", "Li", "Li", "Li", "Li", "Li", "N", "N", "Al", "Al", "Al", "Al", "N", "N", "N", "N", "Ga", "N", "Ga", "N", "Ga", "Ga", "N", "Al", "Al", "Al", "N", "Al", "N", "N", "N", "N", "N", "N", "Ga", "Ga", "Ga", "Ga", "Al", "N", "Al", "N", "Al", "N", "Al", "N", "Ga", "N", "Ga", "N", "Ga", "N", "Ga", "N", "Al", "N", "Al", "N", "Al", "N", "Al", "N", "Ga", "N", "Ga", "N", "Ga", "N", "Ga", "N", "Al", "N", "Al", "N", "Al", "N", "Al", "N", "Ga", "N", "Ga", "N", "Ga", "N", "Ga", "N", "Al", "N", "Al", "N", "Al", "N", "Al", "N", "Ga", "N", "Ga", "N", "Ga", "N", "Ga", "N", "Al", "N", "Al", "N", "Al", "N", "Al", "N", "Ga", "N", "Ga", "N", "Ga", "N", "Ga", "N", "Al", "Al", "Al", "Al", "N", "N", "N", "N", "N", "Ga", "N", "Ga", "N", "Ga", "N", "Ga", "Al", "Al", "N", "Al", "Al", "Li", "N", "N", "N", "Ga", "N", "N", "N", "Ga", "N", "Ga", "Li", "Li", "Li", "Li", "Li", "Li", "Li", "Ga", "Li", "Li", "Li", "Li", "Li", "Li", "Li", "Li", "Li", "Li", "Li", "Li", "Li", "Li", "Li", "Li", "Li", "Li", "Li", "Li", "Li"], "cartesian_positions_angstrom": [[-3.271, 2.352, -15.751], [-4.269, 8.451, -15.809], [0.621, 4.305, -15.25], [0.232, 0.861, -15.138], [-2.858, 6.415, -14.88], [-6.528, 6.362, -14.932], [-4.633, 4.888, -14.515], [-1.53, 4.439, -14.318], [-1.851, 1.239, -13.837], [-2.904, 8.392, -13.388], [-5.048, 9.497, -13.355], [-3.068, 5.207, -13.261], [0.161, 4.872, -13.285], [-6.302, 5.31, -13.228], [-3.353, 3.23, -13.207], [-0.07, 0.73, -13.165], [2.067, 4.03, -13.148], [-0.235, 2.843, -12.942], [-4.703, 6.487, -12.865], [-1.407, 6.125, -12.84], [-7.646, 6.625, -12.606], [-6.337, 8.377, -11.517], [-3.15, 8.221, -11.382], [-6.258, 5.006, -11.329], [-3.134, 5.04, -11.327], [0.068, 4.878, -11.302], [-0.036, 0.122, -11.302], [-3.171, 3.165, -11.262], [0.012, 3.074, -11.138], [-1.535, 5.635, -10.531], [-4.715, 5.7, -10.506], [-4.799, 7.693, -10.507], [-7.814, 5.69, -10.486], [-1.594, 7.586, -10.415], [1.538, 5.637, -10.393], [-1.594, 2.486, -10.379], [-7.799, 7.687, -10.36], [-4.73, 8.309, -8.676], [-4.714, 5.106, -8.642], [-1.565, 5.078, -8.634], [-7.856, 5.106, -8.632], [-4.734, 3.207, -8.64], [1.571, 5.089, -8.575], [-1.597, 3.198, -8.589], [1.605, 3.204, -8.562], [-3.144, 5.678, -7.753], [-6.28, 5.672, -7.735], [0.013, 0.582, -7.723], [-0.015, 5.672, -7.717], [-3.161, 7.644, -7.733], [-0.003, 2.545, -7.705], [-3.165, 2.542, -7.697], [-6.266, 7.637, -7.691], [-3.144, 5.11, -5.904], [-3.152, 3.217, -5.9], [-0.004, 5.102, -5.889], [-0.0, 3.21, -5.899], [-6.289, 5.1, -5.898], [-3.15, 8.303, -5.921], [0.005, 0.009, -5.892], [-6.283, 8.311, -5.896], [-4.718, 2.55, -4.994], [-1.573, 5.681, -4.994], [-1.573, 2.55, -4.994], [1.573, 5.681, -4.994], [-4.718, 7.647, -4.994], [-4.718, 5.681, -4.994], [1.573, 2.55, -4.994], [-7.864, 5.681, -4.994], [-1.573, 5.109, -3.178], [-1.573, 3.217, -3.178], [1.573, 5.109, -3.178], [1.573, 3.217, -3.178], [-4.718, 5.109, -3.178], [-4.718, 3.217, -3.178], [-7.864, 5.109, -3.178], [-4.718, 8.314, -3.178], [-3.145, 2.55, -2.27], [0.0, 5.681, -2.27], [0.0, 2.55, -2.27], [0.0, 0.584, -2.27], [-3.145, 7.647, -2.27], [-3.145, 5.681, -2.27], [-6.291, 7.647, -2.27], [-6.291, 5.681, -2.27], [0.0, 5.109, -0.454], [0.0, 3.217, -0.454], [0.0, 0.012, -0.454], [-6.291, 8.314, -0.454], [-3.145, 5.109, -0.454], [-3.145, 3.217, -0.454], [-6.291, 5.109, -0.454], [-3.145, 8.314, -0.454], [-1.573, 2.55, 0.454], [1.573, 5.681, 0.454], [1.573, 2.55, 0.454], [-7.864, 5.681, 0.454], [-4.718, 2.55, 0.454], [-1.573, 5.681, 0.454], [-4.718, 7.647, 0.454], [-4.718, 5.681, 0.454], [1.573, 5.109, 2.27], [1.573, 3.217, 2.27], [-7.864, 5.109, 2.27], [-4.718, 8.314, 2.27], [-1.573, 5.109, 2.27], [-1.573, 3.217, 2.27], [-4.718, 5.109, 2.27], [-4.718, 3.217, 2.27], [0.0, 2.55, 3.178], [0.0, 0.584, 3.178], [-6.291, 7.647, 3.178], [-6.291, 5.681, 3.178], [-3.145, 2.55, 3.178], [0.0, 5.681, 3.178], [-3.145, 7.647, 3.178], [-3.145, 5.681, 3.178], [0.0, 0.012, 4.994], [-6.291, 8.314, 4.994], [-6.291, 5.109, 4.994], [-3.145, 8.314, 4.994], [0.0, 5.109, 4.994], [0.0, 3.217, 4.994], [-3.145, 5.109, 4.994], [-3.145, 3.217, 4.994], [1.571, 2.547, 5.885], [-7.859, 5.681, 5.905], [-4.722, 7.649, 5.898], [-4.718, 5.683, 5.909], [-1.57, 2.551, 5.883], [1.569, 5.689, 5.896], [-4.716, 2.55, 5.893], [-1.576, 5.688, 5.914], [1.567, 5.111, 7.694], [-7.856, 5.114, 7.71], [-4.715, 5.11, 7.709], [-1.571, 5.113, 7.722], [1.556, 3.22, 7.703], [-1.566, 3.224, 7.709], [-4.73, 8.31, 7.745], [-4.704, 3.209, 7.747], [0.0, 0.591, 8.581], [-3.096, 2.525, 8.594], [0.003, 5.679, 8.631], [-3.144, 7.641, 8.595], [-6.273, 5.685, 8.638], [-0.005, 2.552, 8.615], [-3.16, 5.672, 8.649], [-6.348, 7.676, 8.635], [-6.319, 10.206, 10.369], [-6.266, 5.027, 10.421], [-0.002, 3.22, 10.427], [0.042, 5.099, 10.464], [-3.169, 5.038, 10.458], [-4.792, 7.131, 10.432], [-3.069, 3.168, 10.489], [-6.308, 8.323, 10.493], [-3.198, 8.237, 10.527], [-1.542, 7.513, 11.018], [-1.6, 5.678, 11.311], [-7.842, 5.644, 11.314], [1.619, 5.695, 11.328], [1.548, 2.577, 11.375], [-4.734, 5.519, 11.44], [-1.479, 2.52, 11.476], [-4.797, 8.814, 11.773], [-3.51, 6.678, 12.443], [-6.274, 6.151, 12.622], [0.351, 0.675, 12.808], [-4.598, 4.293, 12.963], [-1.524, 5.018, 13.093], [1.11, 5.515, 13.173], [-0.016, 3.001, 13.792], [-7.053, 7.983, 14.826], [-2.282, 3.129, 15.128], [-4.158, 9.081, 15.092], [-1.899, 7.198, 15.268], [-4.65, 5.706, 15.596], [0.008, 1.198, 15.773], [0.205, 4.747, 15.724], [-6.695, 9.192, 17.717], [-2.517, 1.553, 17.782], [-4.679, 3.58, 17.905], [-6.987, 5.904, 17.688], [-0.005, 3.121, 18.119], [-2.24, 5.266, 17.531], [-4.255, 7.71, 17.749], [0.28, 0.809, 19.924], [-2.259, 3.482, 20.078], [-4.763, 5.798, 19.859], [-6.99, 7.84, 20.43], [0.653, 5.172, 20.283], [-1.858, 6.58, 20.135], [-7.03, 3.776, 20.519]]}, "structure_relaxed_in_r2scan": {"lattice_angstrom": [[3.145, 5.098, 0.0], [-9.436, 5.098, 0.0], [2.908, 0.206, 37.582]], "species": ["Li", "Li", "Li", "Li", "Li", "Li", "Li", "Li", "Ga", "Ga", "Li", "N", "N", "N", "Ga", "N", "Li", "Li", "Li", "Li", "Li", "N", "N", "Al", "Al", "Al", "Al", "N", "N", "N", "N", "Ga", "N", "Ga", "N", "Ga", "Ga", "N", "Al", "Al", "Al", "N", "Al", "N", "N", "N", "N", "N", "N", "Ga", "Ga", "Ga", "Ga", "Al", "N", "Al", "N", "Al", "N", "Al", "N", "Ga", "N", "Ga", "N", "Ga", "N", "Ga", "N", "Al", "N", "Al", "N", "Al", "N", "Al", "N", "Ga", "N", "Ga", "N", "Ga", "N", "Ga", "N", "Al", "N", "Al", "N", "Al", "N", "Al", "N", "Ga", "N", "Ga", "N", "Ga", "N", "Ga", "N", "Al", "N", "Al", "N", "Al", "N", "Al", "N", "Ga", "N", "Ga", "N", "Ga", "N", "Ga", "N", "Al", "N", "Al", "N", "Al", "N", "Al", "N", "Ga", "N", "Ga", "N", "Ga", "N", "Ga", "N", "Al", "Al", "Al", "Al", "N", "N", "N", "N", "N", "Ga", "N", "Ga", "N", "Ga", "N", "Ga", "Al", "Al", "N", "Al", "Al", "Li", "N", "N", "N", "Ga", "N", "N", "N", "Ga", "N", "Ga", "Li", "Li", "Li", "Li", "Li", "Li", "Li", "Ga", "Li", "Li", "Li", "Li", "Li", "Li", "Li", "Li", "Li", "Li", "Li", "Li", "Li", "Li", "Li", "Li", "Li", "Li", "Li", "Li", "Li"], "cartesian_positions_angstrom": [[-3.151, 2.427, -15.786], [-4.25, 8.518, -15.825], [0.636, 4.312, -15.215], [0.213, 0.916, -15.098], [-2.851, 6.462, -14.873], [-6.479, 6.382, -14.919], [-4.616, 4.86, -14.541], [-1.528, 4.483, -14.313], [-1.876, 1.239, -13.899], [-2.927, 8.427, -13.384], [-5.046, 9.55, -13.452], [-3.073, 5.231, -13.251], [0.144, 4.893, -13.261], [-6.301, 5.326, -13.218], [-3.323, 3.247, -13.198], [-0.08, 0.754, -13.147], [2.061, 4.052, -13.15], [-0.251, 2.838, -12.948], [-4.716, 6.528, -12.899], [-1.404, 6.163, -12.835], [-7.655, 6.639, -12.676], [-6.333, 8.39, -11.495], [-3.141, 8.245, -11.37], [-6.262, 5.032, -11.334], [-3.14, 5.06, -11.329], [0.07, 4.892, -11.316], [-0.029, 0.136, -11.317], [-3.173, 3.186, -11.247], [0.011, 3.09, -11.125], [-1.537, 5.651, -10.518], [-4.716, 5.713, -10.485], [-4.792, 7.707, -10.51], [-7.814, 5.699, -10.467], [-1.595, 7.605, -10.411], [1.541, 5.645, -10.389], [-1.594, 2.492, -10.384], [-7.797, 7.692, -10.371], [-4.727, 8.317, -8.661], [-4.716, 5.116, -8.645], [-1.564, 5.086, -8.645], [-7.857, 5.117, -8.636], [-4.731, 3.215, -8.62], [1.571, 5.096, -8.587], [-1.596, 3.204, -8.577], [1.604, 3.211, -8.552], [-3.142, 5.686, -7.745], [-6.28, 5.681, -7.724], [0.011, 0.589, -7.717], [-0.014, 5.679, -7.712], [-3.16, 7.65, -7.732], [-0.002, 2.55, -7.709], [-3.163, 2.546, -7.698], [-6.266, 7.644, -7.693], [-3.145, 5.111, -5.911], [-3.151, 3.217, -5.89], [-0.004, 5.103, -5.897], [0.0, 3.211, -5.891], [-6.29, 5.103, -5.904], [-3.15, 8.305, -5.91], [0.004, 0.012, -5.899], [-6.283, 8.313, -5.888], [-4.718, 2.55, -4.994], [-1.573, 5.681, -4.994], [-1.573, 2.55, -4.994], [1.573, 5.681, -4.994], [-4.718, 7.647, -4.994], [-4.718, 5.681, -4.994], [1.573, 2.55, -4.994], [-7.864, 5.681, -4.994], [-1.573, 5.109, -3.178], [-1.573, 3.217, -3.178], [1.573, 5.109, -3.178], [1.573, 3.217, -3.178], [-4.718, 5.109, -3.178], [-4.718, 3.217, -3.178], [-7.864, 5.109, -3.178], [-4.718, 8.314, -3.178], [-3.145, 2.55, -2.27], [0.0, 5.681, -2.27], [0.0, 2.55, -2.27], [0.0, 0.584, -2.27], [-3.145, 7.647, -2.27], [-3.145, 5.681, -2.27], [-6.291, 7.647, -2.27], [-6.291, 5.681, -2.27], [0.0, 5.109, -0.454], [0.0, 3.217, -0.454], [0.0, 0.012, -0.454], [-6.291, 8.314, -0.454], [-3.145, 5.109, -0.454], [-3.145, 3.217, -0.454], [-6.291, 5.109, -0.454], [-3.145, 8.314, -0.454], [-1.573, 2.55, 0.454], [1.573, 5.681, 0.454], [1.573, 2.55, 0.454], [-7.864, 5.681, 0.454], [-4.718, 2.55, 0.454], [-1.573, 5.681, 0.454], [-4.718, 7.647, 0.454], [-4.718, 5.681, 0.454], [1.573, 5.109, 2.27], [1.573, 3.217, 2.27], [-7.864, 5.109, 2.27], [-4.718, 8.314, 2.27], [-1.573, 5.109, 2.27], [-1.573, 3.217, 2.27], [-4.718, 5.109, 2.27], [-4.718, 3.217, 2.27], [0.0, 2.55, 3.178], [0.0, 0.584, 3.178], [-6.291, 7.647, 3.178], [-6.291, 5.681, 3.178], [-3.145, 2.55, 3.178], [0.0, 5.681, 3.178], [-3.145, 7.647, 3.178], [-3.145, 5.681, 3.178], [0.0, 0.012, 4.994], [-6.291, 8.314, 4.994], [-6.291, 5.109, 4.994], [-3.145, 8.314, 4.994], [0.0, 5.109, 4.994], [0.0, 3.217, 4.994], [-3.145, 5.109, 4.994], [-3.145, 3.217, 4.994], [1.572, 2.547, 5.894], [-7.859, 5.684, 5.895], [-4.721, 7.652, 5.911], [-4.718, 5.688, 5.895], [-1.572, 2.554, 5.898], [1.571, 5.691, 5.886], [-4.715, 2.549, 5.902], [-1.575, 5.687, 5.903], [1.568, 5.119, 7.697], [-7.852, 5.117, 7.714], [-4.714, 5.115, 7.705], [-1.575, 5.116, 7.726], [1.558, 3.226, 7.698], [-1.572, 3.224, 7.712], [-4.724, 8.314, 7.741], [-4.701, 3.215, 7.73], [0.004, 0.6, 8.571], [-3.112, 2.535, 8.626], [0.005, 5.689, 8.606], [-3.126, 7.648, 8.616], [-6.271, 5.7, 8.619], [-0.004, 2.557, 8.622], [-3.162, 5.679, 8.628], [-6.346, 7.686, 8.645], [-6.314, 10.222, 10.376], [-6.255, 5.039, 10.414], [0.006, 3.238, 10.419], [0.034, 5.125, 10.448], [-3.169, 5.055, 10.458], [-4.778, 7.161, 10.435], [-3.091, 3.181, 10.486], [-6.307, 8.338, 10.491], [-3.182, 8.258, 10.486], [-1.557, 7.548, 11.174], [-1.592, 5.676, 11.263], [-7.835, 5.654, 11.292], [1.616, 5.721, 11.303], [1.552, 2.592, 11.388], [-4.731, 5.552, 11.425], [-1.493, 2.553, 11.458], [-4.758, 8.831, 11.776], [-3.521, 6.664, 12.511], [-6.274, 6.148, 12.623], [0.431, 0.687, 12.837], [-4.568, 4.337, 12.974], [-1.543, 5.065, 13.08], [1.1, 5.553, 13.129], [-0.009, 3.023, 13.745], [-7.074, 7.942, 14.829], [-2.328, 3.15, 15.034], [-4.16, 9.128, 15.087], [-1.963, 7.315, 15.149], [-4.644, 5.681, 15.544], [-0.008, 1.19, 15.787], [0.155, 4.766, 15.723], [-6.74, 9.182, 17.633], [-2.535, 1.581, 17.752], [-4.717, 3.579, 17.828], [-6.979, 5.873, 17.574], [-0.0, 3.093, 18.065], [-2.262, 5.285, 17.366], [-4.33, 7.708, 17.625], [0.291, 0.737, 19.811], [-2.296, 3.574, 19.938], [-4.779, 5.791, 19.821], [-7.038, 7.766, 20.305], [0.613, 5.133, 20.128], [-1.897, 6.534, 19.989], [-7.092, 3.738, 20.392]]}}, {"contact_face": "(110)", "contact_strains_percent": [-0.0, -6.2], "area_angstrom2": 64.1, "formula": "Al34Ga36Li49N72", "electron_barrier_eV": 1.82, "hole_barrier_eV": 2.36, "interface_energy_J_per_m2": 0.19, "rough_electron_barrier_at_the_opposite_face_eV": 1.21, "k_mesh": [4, 4, 1], "largest_force_eV_per_angstrom": 0.053, "relaxation_settled": true, "thickest_mixed_layer_angstrom": 3.3, "contact_atoms": 49, "contact_atoms_over_3.6_angstrom_from_the_semiconductors": 24, "structure_from_the_learned_potential": {"lattice_angstrom": [[3.145, 5.098, 0.0], [-9.436, 5.098, 0.0], [-2.827, -0.764, 38.184]], "species": ["Li", "Li", "Li", "Li", "Li", "Li", "Li", "N", "Li", "Li", "Li", "Li", "Li", "Li", "Li", "Li", "N", "N", "N", "Al", "Al", "N", "Li", "Ga", "Ga", "N", "N", "N", "Ga", "Ga", "Li", "N", "N", "Al", "Al", "N", "N", "Al", "Al", "N", "N", "N", "Ga", "N", "Ga", "Ga", "Ga", "Al", "N", "Al", "N", "Al", "N", "Al", "N", "Ga", "N", "Ga", "N", "Ga", "N", "Ga", "N", "Al", "N", "Al", "N", "Al", "N", "Al", "N", "Ga", "N", "Ga", "N", "Ga", "N", "Ga", "N", "Al", "N", "Al", "N", "Al", "N", "Al", "N", "Ga", "N", "Ga", "N", "Ga", "N", "Ga", "N", "Al", "N", "Al", "N", "Al", "N", "Al", "N", "Ga", "N", "Ga", "N", "Ga", "N", "Ga", "N", "Al", "N", "Al", "N", "Al", "N", "Al", "N", "Ga", "N", "Ga", "N", "Ga", "N", "Ga", "N", "Al", "Al", "Al", "Al", "N", "N", "N", "N", "N", "N", "Ga", "Ga", "Ga", "N", "N", "Ga", "Al", "N", "Al", "Al", "Al", "Li", "N", "N", "N", "Ga", "N", "N", "N", "Ga", "N", "Ga", "Li", "Li", "Li", "Li", "Li", "Li", "Li", "Ga", "Li", "Li", "Li", "Li", "Li", "Li", "Li", "Li", "Li", "Li", "Li", "Li", "Li", "Li", "Li", "Li", "Li", "Li", "Li", "Li", "Li", "Li", "Li", "Li"], "cartesian_positions_angstrom": [[-3.342, 3.73, -15.422], [-0.117, 3.797, -15.113], [-5.837, 4.922, -15.156], [-8.332, 6.021, -15.053], [-6.05, 8.243, -15.058], [-1.424, 5.797, -14.536], [1.387, 5.773, -14.496], [-0.05, 5.144, -13.274], [-3.707, 7.124, -13.252], [1.189, 3.432, -12.924], [-3.257, 1.946, -12.929], [-1.331, 3.582, -12.82], [-4.907, 3.869, -12.566], [-4.604, 9.326, -12.218], [-0.063, 1.122, -11.805], [-6.296, 6.142, -11.83], [-3.175, 8.02, -11.578], [-3.132, 3.21, -11.49], [0.017, 3.056, -11.353], [0.058, 4.96, -11.353], [-3.108, 4.963, -10.962], [-7.876, 5.563, -10.526], [-6.376, 9.588, -10.47], [-4.807, 7.52, -10.505], [-1.594, 7.534, -10.508], [-4.705, 5.587, -10.423], [1.511, 5.654, -10.43], [-1.499, 5.601, -10.411], [-7.812, 7.498, -10.42], [-1.585, 2.471, -10.399], [-6.284, 4.433, -10.372], [-4.732, 3.191, -8.702], [-4.699, 8.313, -8.695], [-7.875, 5.133, -8.637], [1.525, 5.116, -8.606], [1.589, 3.208, -8.647], [-1.591, 3.198, -8.623], [-4.698, 5.096, -8.57], [-1.538, 5.078, -8.555], [-6.287, 5.682, -7.732], [-0.014, 0.579, -7.734], [-3.129, 5.672, -7.71], [-3.148, 7.64, -7.731], [-0.008, 5.683, -7.679], [-6.272, 7.656, -7.722], [0.004, 2.541, -7.717], [-3.165, 2.543, -7.712], [-3.143, 5.105, -5.876], [-3.152, 3.214, -5.915], [0.002, 5.101, -5.869], [0.0, 3.208, -5.914], [-6.294, 5.108, -5.892], [-3.144, 8.309, -5.928], [0.0, 0.009, -5.895], [-6.286, 8.31, -5.917], [-4.718, 2.55, -4.994], [-1.573, 5.681, -4.994], [-1.573, 2.55, -4.994], [1.573, 5.681, -4.994], [-4.718, 7.647, -4.994], [-4.718, 5.681, -4.994], [1.573, 2.55, -4.994], [-7.864, 5.681, -4.994], [-1.573, 5.109, -3.178], [-1.573, 3.217, -3.178], [1.573, 5.109, -3.178], [1.573, 3.217, -3.178], [-4.718, 5.109, -3.178], [-4.718, 3.217, -3.178], [-7.864, 5.109, -3.178], [-4.718, 8.314, -3.178], [-3.145, 2.55, -2.27], [0.0, 5.681, -2.27], [0.0, 2.55, -2.27], [0.0, 0.584, -2.27], [-3.145, 7.647, -2.27], [-3.145, 5.681, -2.27], [-6.291, 7.647, -2.27], [-6.291, 5.681, -2.27], [0.0, 5.109, -0.454], [0.0, 3.217, -0.454], [0.0, 0.012, -0.454], [-6.291, 8.314, -0.454], [-3.145, 5.109, -0.454], [-3.145, 3.217, -0.454], [-6.291, 5.109, -0.454], [-3.145, 8.314, -0.454], [-1.573, 2.55, 0.454], [1.573, 5.681, 0.454], [1.573, 2.55, 0.454], [-7.864, 5.681, 0.454], [-4.718, 2.55, 0.454], [-1.573, 5.681, 0.454], [-4.718, 7.647, 0.454], [-4.718, 5.681, 0.454], [1.573, 5.109, 2.27], [1.573, 3.217, 2.27], [-7.864, 5.109, 2.27], [-4.718, 8.314, 2.27], [-1.573, 5.109, 2.27], [-1.573, 3.217, 2.27], [-4.718, 5.109, 2.27], [-4.718, 3.217, 2.27], [0.0, 2.55, 3.178], [0.0, 0.584, 3.178], [-6.291, 7.647, 3.178], [-6.291, 5.681, 3.178], [-3.145, 2.55, 3.178], [0.0, 5.681, 3.178], [-3.145, 7.647, 3.178], [-3.145, 5.681, 3.178], [0.0, 0.012, 4.994], [-6.291, 8.314, 4.994], [-6.291, 5.109, 4.994], [-3.145, 8.314, 4.994], [0.0, 5.109, 4.994], [0.0, 3.217, 4.994], [-3.145, 5.109, 4.994], [-3.145, 3.217, 4.994], [1.573, 2.549, 5.892], [-7.86, 5.681, 5.907], [-4.724, 7.654, 5.902], [-4.718, 5.687, 5.904], [-1.569, 2.547, 5.88], [1.571, 5.684, 5.901], [-4.715, 2.551, 5.889], [-1.577, 5.689, 5.905], [1.569, 5.109, 7.708], [-7.857, 5.12, 7.72], [-4.716, 5.12, 7.704], [-1.574, 5.11, 7.707], [1.557, 3.218, 7.716], [-1.566, 3.221, 7.7], [-4.73, 8.314, 7.751], [-4.7, 3.219, 7.735], [0.004, 0.578, 8.605], [-0.012, 5.681, 8.61], [-3.096, 2.524, 8.583], [-0.011, 2.538, 8.613], [-3.133, 7.652, 8.584], [-6.27, 5.698, 8.636], [-3.157, 5.683, 8.633], [-6.347, 7.686, 8.656], [-6.316, 10.214, 10.426], [-0.029, 3.223, 10.418], [-6.252, 5.052, 10.418], [0.007, 5.103, 10.438], [-3.162, 5.042, 10.437], [-4.747, 7.151, 10.405], [-6.296, 8.311, 10.543], [-3.057, 3.178, 10.468], [-3.178, 8.266, 10.511], [-1.527, 7.544, 11.004], [1.565, 5.694, 11.259], [-7.817, 5.666, 11.326], [-1.617, 5.705, 11.305], [1.506, 2.59, 11.373], [-4.709, 5.542, 11.411], [-1.496, 2.487, 11.467], [-4.737, 8.826, 11.763], [-3.382, 6.587, 12.414], [-6.079, 6.478, 12.474], [0.975, 0.653, 13.151], [-4.76, 4.407, 13.026], [-1.391, 5.048, 13.08], [1.418, 5.383, 13.118], [0.002, 2.953, 13.755], [-7.27, 8.304, 14.902], [-2.096, 2.731, 15.059], [-4.459, 8.189, 15.105], [-1.729, 7.538, 15.338], [0.087, 0.938, 15.813], [-6.328, 5.635, 15.746], [-3.494, 5.297, 15.794], [-0.098, 4.936, 15.705], [0.042, 3.054, 17.809], [1.47, 5.703, 18.287], [-1.632, 5.756, 18.252], [-4.7, 5.948, 18.431], [-7.611, 5.877, 18.514], [-3.096, 3.128, 17.887], [-6.18, 3.278, 17.796], [-9.333, 3.406, 17.619], [-1.403, 3.432, 20.513], [-3.237, 1.001, 20.868], [-3.088, 5.916, 20.931], [-4.709, 8.474, 20.251], [1.673, 3.421, 20.395], [-4.692, 3.559, 20.366], [-6.281, 6.07, 21.585], [-0.026, 0.869, 20.657]]}, "structure_relaxed_in_r2scan": {"lattice_angstrom": [[3.145, 5.098, 0.0], [-9.436, 5.098, 0.0], [-2.82, -0.84, 37.937]], "species": ["Li", "Li", "Li", "Li", "Li", "Li", "Li", "N", "Li", "Li", "Li", "Li", "Li", "Li", "Li", "Li", "N", "N", "N", "Al", "Al", "N", "Li", "Ga", "Ga", "N", "N", "N", "Ga", "Ga", "Li", "N", "N", "Al", "Al", "N", "N", "Al", "Al", "N", "N", "N", "Ga", "N", "Ga", "Ga", "Ga", "Al", "N", "Al", "N", "Al", "N", "Al", "N", "Ga", "N", "Ga", "N", "Ga", "N", "Ga", "N", "Al", "N", "Al", "N", "Al", "N", "Al", "N", "Ga", "N", "Ga", "N", "Ga", "N", "Ga", "N", "Al", "N", "Al", "N", "Al", "N", "Al", "N", "Ga", "N", "Ga", "N", "Ga", "N", "Ga", "N", "Al", "N", "Al", "N", "Al", "N", "Al", "N", "Ga", "N", "Ga", "N", "Ga", "N", "Ga", "N", "Al", "N", "Al", "N", "Al", "N", "Al", "N", "Ga", "N", "Ga", "N", "Ga", "N", "Ga", "N", "Al", "Al", "Al", "Al", "N", "N", "N", "N", "N", "N", "Ga", "Ga", "Ga", "N", "N", "Ga", "Al", "N", "Al", "Al", "Al", "Li", "N", "N", "N", "Ga", "N", "N", "N", "Ga", "N", "Ga", "Li", "Li", "Li", "Li", "Li", "Li", "Li", "Ga", "Li", "Li", "Li", "Li", "Li", "Li", "Li", "Li", "Li", "Li", "Li", "Li", "Li", "Li", "Li", "Li", "Li", "Li", "Li", "Li", "Li", "Li", "Li", "Li"], "cartesian_positions_angstrom": [[-3.353, 3.905, -15.258], [-0.069, 3.886, -15.078], [-5.868, 5.062, -15.054], [-8.318, 6.108, -14.962], [-6.034, 8.341, -15.033], [-1.445, 5.814, -14.405], [1.429, 5.789, -14.478], [0.015, 5.16, -13.262], [-3.709, 7.126, -13.3], [1.232, 3.472, -12.938], [-3.188, 1.981, -12.972], [-1.284, 3.615, -12.861], [-4.958, 3.823, -12.689], [-4.598, 9.343, -12.285], [-0.046, 1.17, -11.855], [-6.283, 6.239, -11.904], [-3.182, 8.039, -11.574], [-3.138, 3.211, -11.468], [0.021, 3.084, -11.338], [0.061, 4.994, -11.361], [-3.135, 5.054, -11.184], [-7.874, 5.582, -10.504], [-6.374, 9.597, -10.522], [-4.753, 7.536, -10.478], [-1.58, 7.554, -10.535], [-4.682, 5.625, -10.394], [1.515, 5.671, -10.418], [-1.525, 5.614, -10.44], [-7.845, 7.5, -10.397], [-1.605, 2.501, -10.417], [-6.257, 4.496, -10.442], [-4.736, 3.197, -8.692], [-4.702, 8.326, -8.662], [-7.869, 5.143, -8.639], [1.527, 5.134, -8.616], [1.591, 3.221, -8.622], [-1.588, 3.205, -8.611], [-4.683, 5.105, -8.59], [-1.558, 5.091, -8.608], [-6.28, 5.686, -7.72], [-0.01, 0.588, -7.721], [-3.127, 5.68, -7.7], [-3.141, 7.643, -7.732], [-0.019, 5.686, -7.689], [-6.269, 7.655, -7.721], [-0.003, 2.55, -7.72], [-3.168, 2.547, -7.724], [-3.142, 5.106, -5.889], [-3.152, 3.212, -5.907], [-0.002, 5.106, -5.887], [0.001, 3.211, -5.903], [-6.292, 5.108, -5.901], [-3.144, 8.309, -5.914], [-0.0, 0.011, -5.902], [-6.286, 8.311, -5.905], [-4.718, 2.55, -4.994], [-1.573, 5.681, -4.994], [-1.573, 2.55, -4.994], [1.573, 5.681, -4.994], [-4.718, 7.647, -4.994], [-4.718, 5.681, -4.994], [1.573, 2.55, -4.994], [-7.864, 5.681, -4.994], [-1.573, 5.109, -3.178], [-1.573, 3.217, -3.178], [1.573, 5.109, -3.178], [1.573, 3.217, -3.178], [-4.718, 5.109, -3.178], [-4.718, 3.217, -3.178], [-7.864, 5.109, -3.178], [-4.718, 8.314, -3.178], [-3.145, 2.55, -2.27], [0.0, 5.681, -2.27], [0.0, 2.55, -2.27], [0.0, 0.584, -2.27], [-3.145, 7.647, -2.27], [-3.145, 5.681, -2.27], [-6.291, 7.647, -2.27], [-6.291, 5.681, -2.27], [0.0, 5.109, -0.454], [0.0, 3.217, -0.454], [0.0, 0.012, -0.454], [-6.291, 8.314, -0.454], [-3.145, 5.109, -0.454], [-3.145, 3.217, -0.454], [-6.291, 5.109, -0.454], [-3.145, 8.314, -0.454], [-1.573, 2.55, 0.454], [1.573, 5.681, 0.454], [1.573, 2.55, 0.454], [-7.864, 5.681, 0.454], [-4.718, 2.55, 0.454], [-1.573, 5.681, 0.454], [-4.718, 7.647, 0.454], [-4.718, 5.681, 0.454], [1.573, 5.109, 2.27], [1.573, 3.217, 2.27], [-7.864, 5.109, 2.27], [-4.718, 8.314, 2.27], [-1.573, 5.109, 2.27], [-1.573, 3.217, 2.27], [-4.718, 5.109, 2.27], [-4.718, 3.217, 2.27], [0.0, 2.55, 3.178], [0.0, 0.584, 3.178], [-6.291, 7.647, 3.178], [-6.291, 5.681, 3.178], [-3.145, 2.55, 3.178], [0.0, 5.681, 3.178], [-3.145, 7.647, 3.178], [-3.145, 5.681, 3.178], [0.0, 0.012, 4.994], [-6.291, 8.314, 4.994], [-6.291, 5.109, 4.994], [-3.145, 8.314, 4.994], [0.0, 5.109, 4.994], [0.0, 3.217, 4.994], [-3.145, 5.109, 4.994], [-3.145, 3.217, 4.994], [1.573, 2.548, 5.902], [-7.86, 5.683, 5.896], [-4.723, 7.655, 5.914], [-4.718, 5.692, 5.89], [-1.571, 2.547, 5.893], [1.572, 5.686, 5.889], [-4.715, 2.55, 5.898], [-1.577, 5.689, 5.892], [1.568, 5.113, 7.71], [-7.855, 5.121, 7.723], [-4.716, 5.125, 7.703], [-1.581, 5.113, 7.71], [1.557, 3.219, 7.711], [-1.57, 3.221, 7.699], [-4.727, 8.316, 7.747], [-4.695, 3.224, 7.72], [0.005, 0.583, 8.591], [-0.014, 5.688, 8.584], [-3.105, 2.531, 8.61], [-0.014, 2.54, 8.624], [-3.119, 7.661, 8.6], [-6.271, 5.708, 8.616], [-3.16, 5.69, 8.618], [-6.348, 7.692, 8.671], [-6.314, 10.216, 10.43], [-0.033, 3.233, 10.408], [-6.246, 5.074, 10.42], [-0.003, 5.118, 10.426], [-3.166, 5.056, 10.446], [-4.726, 7.185, 10.415], [-6.298, 8.311, 10.546], [-3.075, 3.189, 10.463], [-3.159, 8.294, 10.473], [-1.538, 7.571, 11.097], [1.56, 5.706, 11.221], [-7.821, 5.672, 11.304], [-1.614, 5.713, 11.27], [1.494, 2.589, 11.384], [-4.706, 5.575, 11.404], [-1.51, 2.503, 11.468], [-4.7, 8.852, 11.788], [-3.385, 6.555, 12.499], [-6.045, 6.557, 12.452], [1.099, 0.655, 13.192], [-4.819, 4.462, 13.052], [-1.403, 5.054, 13.055], [1.467, 5.323, 13.055], [-0.014, 2.948, 13.683], [-7.302, 8.221, 14.857], [-2.177, 2.682, 14.833], [-4.465, 8.087, 15.061], [-1.763, 7.591, 15.314], [0.064, 0.895, 15.798], [-6.279, 5.549, 15.725], [-3.437, 5.27, 15.743], [-0.159, 4.888, 15.65], [0.032, 3.026, 17.72], [1.448, 5.647, 18.179], [-1.635, 5.764, 18.156], [-4.633, 5.888, 18.382], [-7.587, 5.872, 18.485], [-3.069, 3.072, 17.741], [-6.209, 3.236, 17.816], [-9.296, 3.342, 17.572], [-1.43, 3.465, 20.299], [-3.244, 1.02, 20.755], [-3.069, 5.974, 20.893], [-4.775, 8.436, 20.213], [1.653, 3.44, 20.286], [-4.677, 3.577, 20.282], [-6.249, 6.098, 21.522], [-0.073, 0.923, 20.494]]}}], "notes_on_the_results": {"notes": ["in all of its cells the two crystals have mixed, so the interface isn't abrupt: the barrier there is that of the mixed layer found, and not of the contact's own crystal and face, and the interface energy includes the heat of that reaction, as far as this thin cell and short search let it go", "the search could add or remove atoms at the chemical potentials given, as if from a reservoir, and the interface energy includes what that gained; had the two crystals been their only source, with pure elements left over or the alloy's proportions shifted, the same cells would give 0.31 J/m², or less if those elements reacted in turn", "in cell 4 the thin contact has sheared, changed its structure or lost its order, as most atoms in its middle have left its crystal's sites, and the interface energy includes what that gained"]}, "run_times": ["structure search with the learned potential PET-MAD, 4 runs (90 to 194 atoms): 646 to 1,282 s each on 16 vCPUs (AMD EPYC).", "r²SCAN relaxation in our DFT code, 4 runs (90 to 194 atoms): 145 to 303 s each on 16 vCPUs (AMD EPYC, Intel Xeon).", "r²SCAN single point in our DFT code (136 atoms): 473 s on 16 vCPUs (AMD EPYC).", "r²SCAN single point in our DFT code, 3 runs (90 to 194 atoms): 81 to 171 s each on 16 vCPUs (AMD EPYC, Intel Xeon)."]}